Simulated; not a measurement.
{"series": "Core levels of the products of the adsorption of the compounds MCl4 on amorphous SiO₂ with 4.1 Si–CH₃ per nm²", "what_changes": "the central atom M", "about": "These values are gathered from the members' own records, and the series may have further members that aren't given here. A pair of members is compared in the methods that have both. The methods disagree on it if two put it in opposite orders, each by more than any stated margin, and it's otherwise too close to tell if one is within that margin. Signs are counted likewise. A percentage is null where the mean size is within the margin. Agreement between methods doesn't show that they're right.", "quantities": [{"quantity": "shift of the named atom's line from the free molecule's, in eV", "methods_and_checks": ["Plane-wave PAW DFT in VASP 6.6.1, as the difference of total energies with and without a core hole, corrected on a surface for the hole's periodic images. Each functional takes the same structure, which r²SCAN+rVV10 in our DFT code relaxed, mostly from a learned potential's proposal. Each element's binding energies are tied to one measured line, so the functionals' agreement on their size shows little, and it's their changes between members that test them. The runs have a frozen core, and on our test molecules r²SCAN's 2p shifts of Al, Si, P and S were on average 6 to 7% larger than all-electron PySCF's, by up to 0.6 eV, and some metals' were off by as large a share or more. A small shift whose initial- and final-state parts nearly cancel can be off by a larger one. A member with unlike atoms of an element gives the sort that its note names. Unless the quantity names an element, that atom can be of another element from one member to the next, as the one that binds comes first. Outside metals each face has its own zero, its vacuum level, so a change of binding energy between faces includes that of their potentials, and spectra wouldn't show it as it stands. Members can differ in their site and coverage, and their own records have the known errors."], "members": [{"member": "SiCl4", "note": "2p3/2 of Si in Cl3Si, bonded to 3 Cl, and to O of the surface; counted from free SiCl4's Si bonded to 4 Cl; its sort is unchecked against measurements", "r²SCAN": -1.54, "HSE06": -1.56, "PBEsol": -1.6}, {"member": "ZrCl4", "note": "3d5/2 of Zr in Cl3Zr, bonded to 3 Cl, and to O of the surface; counted from free ZrCl4's Zr bonded to 4 Cl; its sort is unchecked against measurements", "r²SCAN": -1.48, "HSE06": -1.46, "PBEsol": -1.5}, {"member": "HfCl4", "note": "4f7/2 of Hf in Cl3Hf, bonded to 3 Cl, and to O of the surface; counted from free HfCl4's Hf bonded to 4 Cl; its sort is unchecked against measurements", "r²SCAN": -1.51, "HSE06": -1.5, "PBEsol": -1.53}], "agreement": {"margin": 0.1, "all methods": {"on_each_member's_sign": {"agree": 3, "disagree": 0}, "on_each_pair's_order": {"agree": 0, "disagree": 0, "too_close_to_tell": 3}}, "HSE06 against r²SCAN": {"on_each_member's_sign": {"agree": 3, "disagree": 0}, "on_each_pair's_order": {"agree": 0, "disagree": 0, "too_close_to_tell": 3}, "mean_difference": 0.00333, "mean_absolute_difference_as_percent_of_the_mean_size": 1.1, "mean_absolute_difference_in_changes_between_members_as_percent_of_their_mean_size": null}, "PBEsol against r²SCAN": {"on_each_member's_sign": {"agree": 3, "disagree": 0}, "on_each_pair's_order": {"agree": 0, "disagree": 0, "too_close_to_tell": 3}, "mean_difference": -0.0333, "mean_absolute_difference_as_percent_of_the_mean_size": 2.2, "mean_absolute_difference_in_changes_between_members_as_percent_of_their_mean_size": null}}}, {"quantity": "Cl 2p3/2 binding energy from the clean face's vacuum level, in eV", "methods_and_checks": ["Plane-wave PAW DFT in VASP 6.6.1, as the difference of total energies with and without a core hole, corrected on a surface for the hole's periodic images. Each functional takes the same structure, which r²SCAN+rVV10 in our DFT code relaxed, mostly from a learned potential's proposal. Each element's binding energies are tied to one measured line, so the functionals' agreement on their size shows little, and it's their changes between members that test them. The runs have a frozen core, and on our test molecules r²SCAN's 2p shifts of Al, Si, P and S were on average 6 to 7% larger than all-electron PySCF's, by up to 0.6 eV, and some metals' were off by as large a share or more. A small shift whose initial- and final-state parts nearly cancel can be off by a larger one. A member with unlike atoms of an element gives the sort that its note names. Unless the quantity names an element, that atom can be of another element from one member to the next, as the one that binds comes first. Outside metals each face has its own zero, its vacuum level, so a change of binding energy between faces includes that of their potentials, and spectra wouldn't show it as it stands. Members can differ in their site and coverage, and their own records have the known errors."], "members": [{"member": "SiCl4", "note": "2p3/2 of Cl, bonded to Si of the surface; its sort is unchecked against measurements", "r²SCAN": 205.2, "HSE06": 205.2, "PBEsol": 205.16}, {"member": "ZrCl4", "note": "2p3/2 of Cl, bonded to Si of the surface; its sort is unchecked against measurements", "r²SCAN": 204.7, "HSE06": 204.69, "PBEsol": 204.65}, {"member": "HfCl4", "note": "2p3/2 of Cl, bonded to Si of the surface; its sort is unchecked against measurements", "r²SCAN": 204.7, "HSE06": 204.69, "PBEsol": 204.65}], "agreement": {"margin": 0.1, "all methods": {"on_each_member's_sign": {"agree": 3, "disagree": 0}, "on_each_pair's_order": {"agree": 2, "disagree": 0, "too_close_to_tell": 1}}, "HSE06 against r²SCAN": {"on_each_member's_sign": {"agree": 3, "disagree": 0}, "on_each_pair's_order": {"agree": 2, "disagree": 0, "too_close_to_tell": 1}, "mean_difference": -0.00667, "mean_absolute_difference_as_percent_of_the_mean_size": 0.0, "mean_absolute_difference_in_changes_between_members_as_percent_of_their_mean_size": 2.0}, "PBEsol against r²SCAN": {"on_each_member's_sign": {"agree": 3, "disagree": 0}, "on_each_pair's_order": {"agree": 2, "disagree": 0, "too_close_to_tell": 1}, "mean_difference": -0.0467, "mean_absolute_difference_as_percent_of_the_mean_size": 0.0, "mean_absolute_difference_in_changes_between_members_as_percent_of_their_mean_size": 2.0}}}, {"quantity": "shift from the substrate's own line, of a surface atom that the species has changed, in eV", "methods_and_checks": ["Plane-wave PAW DFT in VASP 6.6.1, as the difference of total energies with and without a core hole, corrected on a surface for the hole's periodic images. Each functional takes the same structure, which r²SCAN+rVV10 in our DFT code relaxed, mostly from a learned potential's proposal. Each element's binding energies are tied to one measured line, so the functionals' agreement on their size shows little, and it's their changes between members that test them. The runs have a frozen core, and on our test molecules r²SCAN's 2p shifts of Al, Si, P and S were on average 6 to 7% larger than all-electron PySCF's, by up to 0.6 eV, and some metals' were off by as large a share or more. A small shift whose initial- and final-state parts nearly cancel can be off by a larger one. A member with unlike atoms of an element gives the sort that its note names. Unless the quantity names an element, that atom can be of another element from one member to the next, as the one that binds comes first. Outside metals each face has its own zero, its vacuum level, so a change of binding energy between faces includes that of their potentials, and spectra wouldn't show it as it stands. Members can differ in their site and coverage, and their own records have the known errors."], "members": [{"member": "SiCl4", "note": "2p3/2 of surface Si bonded to 3 O, and to Cl of the species; its sort is unchecked against measurements", "r²SCAN": -0.01, "HSE06": 0.01, "PBEsol": 0.0}, {"member": "ZrCl4", "note": "2p3/2 of surface Si bonded to 2 O and C, and to Cl of the species; its sort is unchecked against measurements", "r²SCAN": -0.5, "HSE06": -0.47, "PBEsol": -0.46}, {"member": "HfCl4", "note": "2p3/2 of surface Si bonded to 2 O and C, and to Cl of the species; its sort is unchecked against measurements", "r²SCAN": -0.49, "HSE06": -0.46, "PBEsol": -0.45}], "agreement": {"margin": 0.1, "all methods": {"on_each_member's_sign": {"agree": 2, "disagree": 0, "too_close_to_tell": 1}, "on_each_pair's_order": {"agree": 2, "disagree": 0, "too_close_to_tell": 1}}, "HSE06 against r²SCAN": {"on_each_member's_sign": {"agree": 2, "disagree": 0, "too_close_to_tell": 1}, "on_each_pair's_order": {"agree": 2, "disagree": 0, "too_close_to_tell": 1}, "mean_difference": 0.0267, "mean_absolute_difference_as_percent_of_the_mean_size": 8.0, "mean_absolute_difference_in_changes_between_members_as_percent_of_their_mean_size": 2.0}, "PBEsol against r²SCAN": {"on_each_member's_sign": {"agree": 2, "disagree": 0, "too_close_to_tell": 1}, "on_each_pair's_order": {"agree": 2, "disagree": 0, "too_close_to_tell": 1}, "mean_difference": 0.03, "mean_absolute_difference_as_percent_of_the_mean_size": 9.0, "mean_absolute_difference_in_changes_between_members_as_percent_of_their_mean_size": 6.1}}}]}